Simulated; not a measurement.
{"formula": "Sr2Au4ZnGa3", "space_group": "P-4m2", "property": "electric field gradients and quadrupole couplings", "method": {"name": "r²SCAN", "program": "dft", "known_error": "These runs use's own PAW data, which differ from the ground state's."}, "notes": ["The gradients are for atoms at rest. Vzz is the tensor's principal value of largest size. A coupling is the size of eQVzz/h, for the isotope's tabulated quadrupole moment Q (Stone, IAEA, INDC(NDS)-0833, 2021). A site's number counts its element's sites in the structure's order.", "Spin–orbit coupling is left out, which can move the gradients at and beside Au. In our tests it moved some heavy elements' by next to nothing, and Bi's in Bi₂Se₃ by over half."], "caution": "Some of these results are doubtful; see the notes after them.", "structure": {"cell": {"a": 4.538, "c": 10.364}, "sites": [["Sr", "2g", 0, 0.5, 0.2507], ["Au", "1a", 0, 0, 0], ["Au", "1b", 0.5, 0.5, 0], ["Au", "2g", 0, 0.5, 0.6263], ["Zn", "1c", 0.5, 0.5, 0.5], ["Ga", "1d", 0, 0, 0.5], ["Ga", "2g", 0, 0.5, 0.874]], "relaxed_in": "r²SCAN", "starting_structure": "a calculated one from the Alexandria database"}, "values": {"sites": {"Sr": {"Vzz_1e21_V_per_m2": 0.84, "asymmetry": 0.87, "isotope": "87Sr", "quadrupole_coupling_size_MHz": 6.2, "highest_NQR_line_MHz": 0.967}, "Au1": {"Vzz_1e21_V_per_m2": 7.7, "asymmetry": 0.0, "Vzz_axis": "along c", "isotope": "197Au", "quadrupole_coupling_size_MHz": 102, "highest_NQR_line_MHz": 51.0}, "Au2": {"Vzz_1e21_V_per_m2": 6.67, "asymmetry": 0.0, "Vzz_axis": "along c", "isotope": "197Au", "quadrupole_coupling_size_MHz": 88.2, "highest_NQR_line_MHz": 44.1}, "Au3": {"Vzz_1e21_V_per_m2": 10.3, "asymmetry": 0.62, "Vzz_axis": "at right angles to c", "isotope": "197Au", "quadrupole_coupling_size_MHz": 137, "highest_NQR_line_MHz": 72.7}, "Zn": {"Vzz_1e21_V_per_m2": 2.64, "asymmetry": 0.0, "isotope": "67Zn", "quadrupole_coupling_size_MHz": 7.79, "highest_NQR_line_MHz": 2.34}, "Ga1": {"Vzz_1e21_V_per_m2": -1.43, "asymmetry": 0.0, "isotope": "69Ga", "quadrupole_coupling_size_MHz": 5.91, "highest_NQR_line_MHz": 2.96}, "Ga2": {"Vzz_1e21_V_per_m2": -0.49, "asymmetry": 0.25, "isotope": "69Ga", "quadrupole_coupling_size_MHz": 2.04, "highest_NQR_line_MHz": 1.03}}}, "ground_state": {"method": "r²SCAN", "program": "dft", "energy_above_hull_meV_per_atom": 0, "magnetic_order": "none"}, "notes_on_the_results": {"notes": ["By Löwdin's projections in the DFT code, Au1's d orbitals hold 9.61 electrons, and dxy + dx²−y² − (dxz + dyz)/2 − dz² is 0.00, with z along the axis of Vzz; Au2's d orbitals hold 9.61 electrons, and dxy + dx²−y² − (dxz + dyz)/2 − dz² is 0.00, with z along the axis of Vzz; Au3's d orbitals hold 9.62 electrons, and dxy + dx²−y² − (dxz + dyz)/2 − dz² is −0.04, with z along the axis of Vzz. These counts move charge from anions to cations, so they compare only between sites with like neighbours, and to about 0.03 electron. A positive imbalance makes Vzz more positive, but uneven p orbitals, which aren't counted, often outweigh it.", "The gradient at Au1, Au2 and Au3 is less sure than the known error says. Those of linear gold(I) were 11 to 38% too small, and those of square-planar gold(III) up to 1.9 mm/s off, most of all where the measured one is near zero.", "At Sr, Zn, Ga1 and Ga2, a coarser mesh of k-points may change the gradient by up to a quarter, or by 0.04 × 10²¹ V/m² where it is small.", "Where the asymmetry is near 1, Vzz's sign and axis say little."]}, "run_times": {"this_property": ["r²SCAN single point with electric field gradients (10 atoms, 1,960 k-points): 1.7 min on 4 vCPUs (Intel Xeon).", "r²SCAN single point with electric field gradients on a coarser k-mesh as a check (10 atoms, 864 k-points): 56 s on 4 vCPUs (Intel Xeon).", "r²SCAN single point (10 atoms, 432 k-points): 51 s on 4 vCPUs (AMD EPYC).", "Together these used 14 vCPU-minutes."]}}